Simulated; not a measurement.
{"formula": "K4Al2Nb11O20F", "space_group": "I4/mmm", "property": "band gap", "method": {"name": "HSE06, without phonons or spin–orbit coupling, but for the values that name the coupling", "program": "dft", "known_error": "We have no test on such crystals, and in our tests on other compounds of early transition metals HSE06 was usually wider than the measured gap, mostly an edge of absorption, by 0.4 to 1.0 eV."}, "notes": ["HSE06's band edges were sought on its k-mesh, at points where the ground state's bands lie at or near their edges, and where its own levels pointed to a narrower gap. So a place that symmetry doesn't fix is usually taken from those bands, and is only rough.", "Coordinates of k are in the reciprocal axes of the conventional cell."], "structure": {"cell": {"a": 8.799, "c": 12.672}, "sites": [["K", "8i", 0.3082, 0, 0], ["Al", "4d", 0, 0.5, 0.25], ["Nb", "2b", 0, 0, 0.5], ["Nb", "4e", 0, 0, 0.1844], ["Nb", "16m", 0.1616, 0.1616, 0.3377], ["O", "8h", 0.3299, 0.3299, 0], ["O", "16m", 0.1655, 0.1655, 0.1748], ["O", "16n", 0, 0.339, 0.3342], ["F", "2a", 0, 0, 0]], "relaxed_in": "r²SCAN", "starting_structure": "a calculated one from the Materials Project"}, "values": {"band_gap_eV": 1.13, "gap_type": "indirect", "valence_top_at": "near k = (0.41, 0, 0)", "conduction_bottom_at": "zone-boundary point k = (0.5, 0.5, 0)", "least_direct_gap_eV": 1.2, "least_direct_gap_at": "near k = (0.33, 0.33, 0)", "band_gap_with_spin_orbit_eV": 1.13}, "ground_state": {"method": "r²SCAN", "program": "dft", "energy_above_hull_meV_per_atom": 0, "band_gap_eV": 0.74, "magnetic_order": "none"}, "notes_on_the_results": {"notes": ["Spin–orbit coupling doesn't change the gap in r²SCAN on this structure, and so is taken not to change HSE06's."]}, "run_times": {"this_property": ["HSE06 single point with band energies (38 atoms, 3×3×3 k-mesh, bands at 6 k-points): 57 s on 16 vCPUs (AMD EPYC).", "HSE06 single point (38 atoms, 3×3×3 k-mesh): 37 s on 16 vCPUs (AMD EPYC).", "r²SCAN+SOC single point with band energies (38 atoms, 3×3×3 k-mesh, with a search for the band edges over many further k-points): 30 s on 16 vCPUs (AMD EPYC).", "Together these used 33 vCPU-minutes.", "Of these, the runs added for a study of the band edges with spin–orbit coupling (methods run: r²SCAN+SOC) used 8.0 vCPU-minutes.", "A calculation may also rest on runs that weren't added for it."]}}